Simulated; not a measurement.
{"film": "Ni2Al3", "face": "Ni₂Al₃(10-11)", "precursor": "Ni(CH2CHCH2)2", "co_reactants": ["Al(C2H5)3"], "about": "A calculated cycle of thermal atomic layer deposition (ALD), in growth on one face of the film itself, so it says nothing of nucleation on another material. Its values are calculated, and use a measurement only where they say so. The precursor and the process may never have been tried, and volatility wasn't calculated. * marks an adsorbed species, (g) a gas and (s) a solid. Formulas show which atoms are joined, and no multiple bonds.", "caveat": "In rev-vdW-DF2's tests of this slab with Cl, CO and an adatom, a finer k-mesh than the energies' moved an energy of adsorption by up to 0.01 eV (0.9%), a wider cell (where the site was the same) by 0.01 eV (0.9%), and more held layers by 0.04 eV (2.9%), where the percentages are of those energies' mean size.", "series": ["Thermal ALD on Ni₂Al₃(10-11) with Al(C2H5)3, in which the metal's precursor changes", "Thermal ALD on Ni₂Al₃(10-11) from Ni(CH2CHCH2)2, in which the co-reactant changes", "Thermal ALD from Ni(CH2CHCH2)2 and Al(C2H5)3, in which the film or its face changes"], "conditions": "Ni(CH2CHCH2)2 at 10 Pa for 2 s, then Al(C2H5)3 at 100 Pa for 10 s, each followed by 5 s in vacuum. Single Al(C2H5)3 units are in equilibrium with larger molecules, which are taken to land as such units with no barrier.", "method": {"slab": "The slab was cut from the crystal at rev-vdW-DF2's lattice (a = 4.023, c = 4.895 Å), and is 8.5 Å thick, with its lowest 56% of atoms held and Al outermost. In rev-vdW-DF2 it had the lowest surface energy of 27 endings of 9 low-index faces that aren't polar, each in its smallest cell, at chemical potentials midway between those of the film's equilibria with its two neighbouring solids.", "dft": "Plane-wave PAW DFT in our DFT code. Each adsorbed fragment and each step was calculated alone on a slab about 11 to 14 Å wide. Learned potentials proposed poses and paths, and rev-vdW-DF2 gave the structures and the adsorbates' harmonic vibrations. r²SCAN+rVV10, optB88-vdW and RPBE are single points on those. optB88-vdW is close kin to rev-vdW-DF2, so their agreement shows little. RPBE has no dispersion, and can leave a molecule unbound on those structures, which acts as a false barrier to its landing, so its kinetics means little for bulky precursors.", "network": "The steps were listed by rule: the loss of each ligand, the scissions of small fragments, chosen transfers of H and of ligands, and the ways to volatile products. A step outside that list may be faster. A metal complex or silane that any of our cycles doses is taken only in the pose in which it lands, even where a step makes it on the face. Some have a form that is lower by 0.2 to about 2 eV, so such a step can be far too slow. A larger ligand breaks down only by the one or two routes that a rough search with the learned potential PET-MAD found easiest, and takes H in one order. That choice matters: for one Ru precursor, adding other cycles' carbon fragments cut the growth 7 to 600 times, and the precursor's own deposition thousands of times. The co-reactant by itself runs on all this cycle's steps, which depend on the precursor's ligands, so its own deposit, and whether growth counts as self-limited, can differ greatly between cycles on one face.", "rates": "Harmonic transition-state theory, on the adsorbates' own modes less a saddle's lowest, with those under 50 cm⁻¹ raised to that, and ideal gases with their full entropy. There's no tunnelling, and equivalent paths count once. Diffusion and a molecule's landing in its adsorbed state are assumed to have no barrier. An atom joins or leaves a solid, with no barrier, as a bare adatom. On a flat face a lone one usually lies well above the solid, so the last ligand may leave more easily at a real step or island. A metal atom can also do so with one of the face's O, as at a kink, and in a further run with one halogen. Either can give etching, which may or may not be real. Where DFT's layers of a compound film's own elements, or of Al or Zn, gather into islands, atoms also pass straight between those and the solids, which can speed etching as well as growth, though a step's values are a lone adatom's. Other atoms first have to leave theirs.", "simulation": "Our own mean-field rate equations, with 15 sites a nm² and nothing fitted to measurements, ran from the clean face for up to 100 cycles. Residues can go on building up for thousands, so even a growth that isn't marked as still changing may later fall, or stop. By-products never return, one with a metal, Si or B but no C or H leaves no faster than its vapour pressure in that functional allows (where it isn't also a reactant, and the calculated solids and 100 Pa of O2 can make it up; RPBE's is often many powers of ten above the others', and can give false etching), and the face keeps its structure. In a cycle, residues stay on top and block the face, and a solid that their chemical potentials favour is only noted. The precursor was also run by itself, on the steps that all its cycles on this face share, and once more with its metal's carbides, nitrides, oxides and phosphides free to grow and one atomic layer of the film within reach. Any carbon of its own can also become graphite, with no barrier, in a third such run, and in no other. In those three its own O, and its N except on a nitride, are crowded as its other fragments are. No other solid has a surface of its own, so the model can miss the growth of an oxide that ends a real window. The cycles ended sooner only where they repeated exactly, or were very slow to integrate. Any others are marked as still changing if their deposit varied by over 5% plus 0.005 atoms a nm² in the last 30, unless they swing. A swing's mean can depend on the time steps. The metal and each calculated compound of the film's two elements can grow, with no barrier to nucleation or to mixing, though a bare metal atom reaches a compound only through its pure solid, and one atomic layer of the earlier film can react in each cycle, or in the whole of a reactant's run by itself. Many windows rest on that depth. Bare foreign adatoms that are under 1e-20 a site name no solid, unless the face also holds islands of them, or bare carbon chains.", "crowding": "A fragment's binding weakens as in DFT's layers of it, or of one with the same two or more atoms other than H, and steeply beyond the densest, which a small cell can make too sharp for a large ligand. Any other, and NH3, is raised by the layer's spreading pressure times its van der Waals footprint, and if it's volatile by at most its binding. Any attraction in DFT's layers is left out, unless single atoms gather into islands. A gas with a calculated vapour pressure counts as volatile above 1e-4 Pa, a sharp switch that can itself start or stop the growth. Only this cycle's own layers lend their curves, so another cycle on this face may crowd the same fragment differently. A molecule that may lie on top of the layer takes almost no room, so one that evaporates slowly can pile up past a layer. A metal complex's saddle is raised as its reactants are, and any other by the mean of its two sides. There are no hydrogen bonds between unlike species, so NH3 and H2O are hindered too much. In 5678 of our rev-vdW-DF2 calculations of a fragment or a saddle in a layer of another, made after this rule was chosen, the mean rise was 0.52 eV, and 0.80 eV by this rule, whose mean error was 0.50 eV (77% of the rises' mean size). 40% of those layers were of O, CO, Cl or F, and 75% on pure metals. A full layer can jam, since a step's products need their whole size in it, which can give a false lack of growth. Growth can be very sensitive to those sizes: making one residue 7% smaller cut one cycle's a hundredfold, and giving fragments that differ only in H their own sizes, in place of one, moved some onsets by over 200 K, in several functionals alike. The model also assumes that H crowds only H, that bare metal atoms crowd only each other, that a co-reactant's own O, N, halogen, Si, B, Al or Zn species crowd only each other (but for O beside a halide or oxide precursor), and that all the rest crowd each other. In DFT's layers those groups do crowd each other. The assumption stands in for a real layer's defects and for reactions on top of it, so the groups' amounts can add up to more than a real face holds. One further run has a single group. Where a layer was calculated in two cells, and its lone fragment binds more strongly in the wider one than in the narrower, that gain is left out, as is any smaller repulsion."}, "checks_against_measurements": ["This model missed our pass mark against published processes (70% of each outcome right, and temperatures within 50 K, better than guessing their median and 75% in order). So did an earlier version, whose cases guided its changes. It ran at its own doses, on flat faces, and is fitted to no case, but wasn't built blind to any. Growth counted, self-limited or not, at any temperature that the paper tried, unless one foreign solid stayed favoured. The figures are rev-vdW-DF2's. Its new cases are too few for a pass. Of 6 processes that grew the metal, it grew it in 3, but all of those are just old cases with one more dose. In 6 that grew an oxide or a nitride, it grew no metal, but nothing else either. For 7 precursors, its temperatures of decomposition were a mean 219 K from the published ones (42% of the absolute temperature; +162 K with its sign), or 120 K (23%; +40 K) if their carbon can become graphite, against 85 K for guessing their median. Many of the published ones are only upper bounds, and one is disputed. On the old cases, which are no test of the changes, it grew the metal in 19 of the 24 that did (RPBE in 4, and rev-vdW-DF2 in 2 if every adsorbate crowds every other), and wrongly in 3 of the 11 that didn't. It was off by 78 K (16%; +58 K) in 18 lowest reported temperatures of growth, against 47 K for guessing, and by 267 K (50%; +255 K) in 8 of decomposition, or 126 K (24%; +37 K) with graphite, against 86 K. Temperatures outside 50 to 650 °C count as those ends, and without graphite 9 of the 15 precursors didn't decompose below 650 °C. Most of the processes that grew the metal burn the ligands of Ru, Rh or Ir, and none confirms the model's growth from a chloride, or of a silicide or an aluminide.", "The model also missed our pass mark on published processes for Co, Cu, Ni, Pt, W and four nitrides, with no silicide or aluminide among them. They were listed beforehand, but the model was then changed after runs on closely related cycles, and a few weren't calculated. In rev-vdW-DF2 it grew the metal in 13 of 15 that did (7 if every adsorbate crowds every other, and 4 in RPBE), though two of those were only a Cu precursor's own decomposition. The count stayed at 13 until more of nitrogen's steps were added, which made it 14, but that came after these results had been seen, so the gain is no test. It grew the metal in just 2 of 12 more that had been set aside as poorer tests. It grew a conducting nitride in 2 of 10 that did, and only from 450 °C. Of 28 that gave an oxide, another nitride or nothing, it wrongly grew the conductor in 11 (4 with that crowding), and nothing in 14. With O₂ or O₃ as the only co-reactant, all 12 processes of Co, Cu, Ni and W really gave oxides, but it gave the metal in 7. It was off by a mean 122 K (23% of the absolute temperature; +89 K with its sign) in 11 lowest reported temperatures of growth, most of all on the nitrides, against 79 K for guessing their median. In 11 temperatures of decomposition, many only bounds and none on Cu or Ni, it was off by 264 K (51%; +264 K), or 135 K (26%; +84 K) with graphite, against 66 K. Those figures count as 650 °C the 2 that didn't grow below that, and the 7 that didn't decompose (1 with graphite).", "Against the tabulated enthalpies of 26 whole reactions of 12 precursors (halides, carbonyls and RuO₄), for each molecule of precursor, the mean absolute error was 1.57 eV (47% of the mean size) in rev-vdW-DF2, 1.59 (47%) in r²SCAN+rVV10, 1.94 (57%) in optB88-vdW and 1.76 (52%) in RPBE. Every one was too far uphill in every method, so the methods' spread doesn't show this error. VASP repeated three of them in all but RPBE, and was a further 0.05 to 0.36 eV uphill (2% to 13% of the error). In rev-vdW-DF2, 93 differences between them of over 0.3 eV (5.1 on average) were 15% off, and 95% had the right sign. So rev-vdW-DF2 missed our pass mark (0.5 eV and 15%). For 3 that burn two precursors' ligands, the mean absolute error was 5.53 eV (8.9% of the mean size) in rev-vdW-DF2, 4.46 (7.1%) in r²SCAN+rVV10, 5.67 (9.1%) in optB88-vdW and 4.88 (7.8%) in RPBE. So rev-vdW-DF2 missed our pass mark (the same).", "Against 15 barriers of small molecules on Ru, Rh, Ir and NiAl, derived from measurements (three are those of functionals that match molecular beams, one of them RPBE), the mean absolute error was 0.41 eV (46% of the mean size) in rev-vdW-DF2, 0.50 (55%) in r²SCAN+rVV10, 0.35 (39%) in optB88-vdW and 0.16 (18%) in RPBE. On average rev-vdW-DF2 put the 7 from the gas 0.56 eV (77%) too low, the 5 splittings on the surface 0.29 eV (31%) too low and the 3 recombinations 0.28 eV (22%) too high. In rev-vdW-DF2, 29 differences between them of over 0.2 eV (0.87 on average) were 58% off, and 86% had the right sign. So rev-vdW-DF2 missed our pass mark (0.2 eV and 25%, with differences under 50% off and 85% right in sign). RPBE met it. Trends between faces are barely tested. No measured case had a halogen, a precursor or a large ligand, or was on Mo or a silicide.", "Against 9 binding energies of H, O and small molecules on Ru, Rh and Ir, derived from measurements, the mean absolute error was 0.33 eV (29% of the mean size) in rev-vdW-DF2, 0.49 (43%) in r²SCAN+rVV10, 0.33 (29%) in optB88-vdW and 0.29 (25%) in RPBE. In rev-vdW-DF2, all of them were too strong. RPBE's error is mostly that of NH₃ and two alkanes, which it binds too weakly or not at all. In rev-vdW-DF2, 7 differences between them of over 0.2 eV (0.61 on average) were 25% off, and 100% had the right sign. So rev-vdW-DF2 missed our pass mark (0.2 eV and 25%, with differences under 50% off and 85% right in sign). Trends between faces are barely tested. No measured case had a halogen, a precursor or a large ligand, or was on Mo or a compound."], "this_network": {"fragments": 36, "steps": {"with a saddle": 52, "dropped, since a fragment of theirs falls apart by itself": 1}, "layers": 10}, "how_steps_are_given": "Each functional's list is the reaction energy and the barrier (electronic, in eV), and log10 of the rate constant per second at 200, 300 and 400 °C. All are for the bare face, and count from reactants that lie apart, so crowding changes them. A rate is the constant times each reactant's coverage, and a landing's is for one site at its dose's pressure. The bonds and the prefactor are rev-vdW-DF2's, and the prefactor goes with the electronic barrier at 300 °C. The lists of fastest steps rank only scissions, chosen transfers and desorption, and not additions or most other reverse steps, which may be faster.", "cycle": {"simulation": "rev-vdW-DF2's at 125 °C", "outcome": "growth, off the film's composition, with solid C favoured; the co-reactant by itself, from the clean face, goes on depositing its own metal", "its last cycle's balance for each Ni atom, to two figures, without traces but with side reactions, which an endless supply of gas can make huge": "2.6 Al(C2H5)3(g) + Ni(CH2CHCH2)2(g) → 0.2 Ni5Al3(s) + 2 Al(CH2CHCH2)(C2H5)2(g) + 2.6 C2H4(g) + 1.2 C2H6(g) + 0.75 H2(g)", "route": "One closed route along that cycle's net flows, for one unit of Ni5Al3. Others run beside it, so its net reaction needn't be the balance.", "net": {"reaction": "13 Al(C2H5)3(g) + 5 Ni(CH2CHCH2)2(g) → Ni5Al3(s) + 10 Al(CH2CHCH2)(C2H5)2(g) + 19/2 C2H4(g) + 19/2 C2H6(g)", "electronic energy, and free energy at 200, 300 and 400 °C with each gas at 1 bar, in eV": {"rev-vdW-DF2": [-7.71, -14.02, -15.3, -16.52], "r²SCAN+rVV10": [-7.84, -14.15, -15.43, -16.65], "optB88-vdW": [-7.37, -13.68, -14.96, -16.18], "RPBE": [-7.3, -13.61, -14.89, -16.11]}, "agreement": "The functionals agree on the sign at 300 °C, where they differ by up to 0.54 eV, or 4% of its mean size.", "by_other_methods": {"about": "Enthalpy at 298 K, partly from measurement. The gases and the solid's free atoms are in each method, in Gaussians, with rev-vdW-DF2's vibrations. The atoms condense by their elements' measured enthalpies of sublimation (CRC Handbook, 2000), and a compound forms from its elements in rev-vdW-DF2. It has no spin–orbit coupling, whose lowering of a heavy atom would put deposition further downhill. No rate or simulation uses it. Against the tabulated enthalpies of 12 reductions of gaseous halides and oxides by H₂, the mean absolute error was 0.46 eV (20% of the mean size) in ωB97M-V, 0.55 (23%) in ωB97M(2) and 0.35 (15%) in CCSD(T). So ωB97M-V missed our pass mark (0.5 eV and 15%). On the 26 reactions by which the slabs' methods were checked, the mean absolute error was 0.72 eV (21% of the mean size) in ωB97M-V, 0.85 (25%) in ωB97M(2) and 0.32 (9.4%) in CCSD(T). On the 3 that burn ligands, the mean absolute error was 1.68 eV (2.7% of the mean size) in ωB97M-V, 1.68 (2.7%) in ωB97M(2) and 0.32 (2.1%) in CCSD(T) (on the 1 that gave a value). No scored case had Rh or Ir. The double hybrid ωB97M(2) can break down on Ni and Co complexes: it gives 4.0 eV for Ni(CO)4 → Ni + 4 CO, over twice CCSD(T)'s 1.9. No scored case had Co.", "enthalpy_at_25_°C_eV": {"CCSD(T)": -6.36, "ωB97M-V": -10.53, "ωB97M(2)": -1.37}}}, "doses": [{"dose": "Ni(CH2CHCH2)2", "sum": "5 Ni(CH2CHCH2)2(g) + 19/2 C2H5* + 9/2 H* → 5 Ni(CH2CHCH2)(CH2CHCH)* + 19/2 C2H6(g)", "steps": [{"step": "Ni(CH2CHCH2)2(g) → Ni(CH2CHCH2)2*", "times": "5", "rev-vdW-DF2": [-3.34, 0.0, 3.8, 3.8, 3.8], "r²SCAN+rVV10": [-3.45, 0.0, 3.8, 3.8, 3.8], "optB88-vdW": [-3.48, 0.0, 3.8, 3.8, 3.8], "RPBE": [-2.15, 0.0, 3.8, 3.8, 3.8]}, {"step": "Ni(CH2CHCH2)2* → Ni(CH2CHCH2)(CH2CHCH)* + H*", "times": "5", "rev-vdW-DF2": [-0.69, 0.81, 5.9, 7.1, 7.9], "r²SCAN+rVV10": [-0.81, 0.82, 5.7, 7.0, 7.8], "optB88-vdW": [-0.68, 0.82, 5.7, 6.9, 7.8], "RPBE": [-0.67, 0.93, 4.5, 6.0, 7.0], "bonds_at_the_saddle": "C–H 1.60 Å", "log10_prefactor": 14.2}, {"step": "C2H5* + H* → C2H6*", "times": "19/2", "rev-vdW-DF2": [0.45, 1.5, -3.0, -0.2, 1.7], "r²SCAN+rVV10": [0.51, 1.62, -4.2, -1.2, 0.9], "optB88-vdW": [0.51, 1.61, -4.1, -1.2, 0.9], "RPBE": [0.23, 1.48, -2.8, 0.0, 1.9], "bonds_at_the_saddle": "C–H 1.49 Å", "log10_prefactor": 13.0}, {"step": "C2H6* → C2H6(g)", "times": "19/2", "rev-vdW-DF2": [0.22, 0.22, 11.6, 11.8, 12.0], "r²SCAN+rVV10": [0.22, 0.22, 11.6, 11.8, 11.9], "optB88-vdW": [0.27, 0.27, 11.1, 11.4, 11.6], "RPBE": [-0.09, 0.0, 13.0, 13.1, 13.1], "log10_prefactor": 13.8}]}, {"dose": "Al(C2H5)3", "sum": "13 Al(C2H5)3(g) + 5 Ni(CH2CHCH2)(CH2CHCH)* → Ni5Al3(s) + 10 Al(CH2CHCH2)(C2H5)2(g) + 19/2 C2H4(g) + 19/2 C2H5* + 9/2 H*", "steps": [{"step": "Al(C2H5)3(g) → Al(C2H5)2* + C2H5*", "times": "13", "note": "No minimum was found for Al(C2H5)3*, whose pieces stand for it.", "rev-vdW-DF2": [-2.13, 0.0, 4.9, 4.8, 4.8], "r²SCAN+rVV10": [-2.35, 0.0, 4.9, 4.8, 4.8], "optB88-vdW": [-2.16, 0.0, 4.9, 4.8, 4.8], "RPBE": [-1.03, 0.0, 4.9, 4.8, 4.8]}, {"step": "Ni(CH2CHCH2)(CH2CHCH)* → Ni(CH2CHCH2)* + CH2CHCH*", "times": "5", "rev-vdW-DF2": [-0.05, 0.43, 8.8, 9.7, 10.3], "r²SCAN+rVV10": [-0.06, 0.48, 8.3, 9.2, 9.9], "optB88-vdW": [-0.07, 0.38, 9.3, 10.1, 10.6], "RPBE": [-0.16, 0.46, 8.5, 9.4, 10.0], "bonds_at_the_saddle": "Ni–C 2.67 Å", "log10_prefactor": 13.4}, {"step": "Al(C2H5)2* → Al(C2H5)* + C2H5*", "times": "3", "rev-vdW-DF2": [-0.64, 0.02, 12.1, 12.2, 12.2], "r²SCAN+rVV10": [-0.6, 0.07, 11.6, 11.7, 11.8], "optB88-vdW": [-0.69, 0.0, 12.3, 12.3, 12.3], "RPBE": [-0.8, 0.0, 12.4, 12.4, 12.4], "bonds_at_the_saddle": "Al–C 2.49 Å", "log10_prefactor": 12.3}, {"step": "Al(C2H5)* → Al* + C2H5*", "times": "3", "rev-vdW-DF2": [-0.3, 0.7, 5.5, 6.7, 7.6], "r²SCAN+rVV10": [-0.27, 0.79, 4.5, 6.0, 7.0], "optB88-vdW": [-0.3, 0.75, 5.0, 6.3, 7.3], "RPBE": [-0.11, 0.97, 2.7, 4.5, 5.7], "bonds_at_the_saddle": "Al–C 2.43 Å", "log10_prefactor": 12.9}, {"step": "C2H5* → C2H4* + H*", "times": "19/2", "rev-vdW-DF2": [-0.2, 1.25, 0.9, 3.0, 4.5], "r²SCAN+rVV10": [-0.19, 1.35, -0.2, 2.1, 3.7], "optB88-vdW": [-0.26, 1.23, 1.1, 3.2, 4.6], "RPBE": [-0.14, 1.29, 0.4, 2.6, 4.2], "bonds_at_the_saddle": "C–H 2.02 Å", "log10_prefactor": 14.0}, {"step": "C2H4* → C2H4(g)", "times": "19/2", "rev-vdW-DF2": [1.66, 1.66, -0.6, 2.4, 4.4], "r²SCAN+rVV10": [1.77, 1.77, -1.8, 1.4, 3.6], "optB88-vdW": [1.71, 1.71, -1.1, 2.0, 4.1], "RPBE": [1.17, 1.17, 4.6, 6.7, 8.1], "log10_prefactor": 16.9}, {"step": "Ni(CH2CHCH2)* → Ni* + CH2CHCH2*", "times": "10", "rev-vdW-DF2": [0.06, 0.85, 3.9, 5.4, 6.5], "r²SCAN+rVV10": [0.36, 1.11, 1.1, 3.1, 4.6], "optB88-vdW": [-0.05, 0.74, 5.0, 6.4, 7.3], "RPBE": [0.15, 0.87, 3.6, 5.2, 6.4], "bonds_at_the_saddle": "Ni–C 3.35 Å", "log10_prefactor": 12.9}, {"step": "Al(C2H5)2* + CH2CHCH2* → Al(CH2CHCH2)(C2H5)2*", "times": "10", "rev-vdW-DF2": [0.43, 0.47, 7.6, 8.5, 9.2], "r²SCAN+rVV10": [0.43, 0.56, 6.7, 7.8, 8.5], "optB88-vdW": [0.41, 0.44, 7.9, 8.8, 9.4], "RPBE": [0.57, 0.57, 6.6, 7.7, 8.4], "bonds_at_the_saddle": "Al–C 2.80 Å", "log10_prefactor": 12.7}, {"step": "Al(CH2CHCH2)(C2H5)2* → Al(CH2CHCH2)(C2H5)2(g)", "times": "10", "rev-vdW-DF2": [2.33, 2.33, -5.6, -1.3, 1.7], "r²SCAN+rVV10": [2.47, 2.47, -7.1, -2.6, 0.6], "optB88-vdW": [2.4, 2.4, -6.3, -1.9, 1.2], "RPBE": [0.99, 0.99, 8.6, 10.4, 11.7], "log10_prefactor": 19.1}, {"step": "Ni* + CH2CHCH* → Ni(CH2CHCH)*", "times": "5", "rev-vdW-DF2": [-0.16, 0.35, 9.3, 9.9, 10.4], "r²SCAN+rVV10": [-0.29, 0.3, 9.8, 10.4, 10.8], "optB88-vdW": [-0.13, 0.38, 9.0, 9.7, 10.2], "RPBE": [-0.14, 0.4, 8.8, 9.6, 10.1], "bonds_at_the_saddle": "Ni–C 2.54 Å", "log10_prefactor": 13.0}, {"step": "Ni(CH2CHCH)* + H* → Ni(CH2CHCH2)*", "times": "5", "rev-vdW-DF2": [-0.05, 0.96, 3.0, 4.7, 6.0], "r²SCAN+rVV10": [-0.13, 0.95, 3.1, 4.8, 6.0], "optB88-vdW": [0.06, 1.09, 1.7, 3.6, 5.0], "RPBE": [-0.15, 1.03, 2.3, 4.2, 5.5], "bonds_at_the_saddle": "C–H 1.66 Å", "log10_prefactor": 13.2}, {"step": "Ni* → Ni(s)", "times": "5", "reaction_energy_eV": {"rev-vdW-DF2": 0.06, "r²SCAN+rVV10": -0.2, "optB88-vdW": 0.13, "RPBE": 0.2}}, {"step": "1/3 Ni(s) + Al* → 1/3 NiAl3(s)", "times": "3", "reaction_energy_eV": {"rev-vdW-DF2": -0.47, "r²SCAN+rVV10": -0.54, "optB88-vdW": -0.41, "RPBE": -0.43}}, {"step": "5/12 NiAl3(s) → 1/12 Ni5Al3(s) + Al*", "times": "12/5", "reaction_energy_eV": {"rev-vdW-DF2": 0.23, "r²SCAN+rVV10": 0.31, "optB88-vdW": 0.17, "RPBE": 0.19}}, {"step": "Ni(s) + Al* → NiAl(s)", "times": "4", "reaction_energy_eV": {"rev-vdW-DF2": -1.23, "r²SCAN+rVV10": -1.34, "optB88-vdW": -1.15, "RPBE": -1.17}}, {"step": "5/2 NiAl(s) → 1/2 Ni5Al3(s) + Al*", "times": "8/5", "reaction_energy_eV": {"rev-vdW-DF2": 0.93, "r²SCAN+rVV10": 1.14, "optB88-vdW": 0.83, "RPBE": 0.9}}]}]}, "competing_reactions": {"fastest_steps_of_each_reactant_and_ligand": {"Ni(CH2CHCH2)2*": [{"step": "Ni(CH2CHCH2)2* → Ni(CH2CHCH2)* + CH2CHCH2*", "rev-vdW-DF2": [-0.89, 0.23, 10.1, 10.5, 10.8], "r²SCAN+rVV10": [-0.94, 0.25, 9.9, 10.4, 10.7], "optB88-vdW": [-0.88, 0.21, 10.3, 10.7, 11.0], "RPBE": [-0.97, 0.18, 10.6, 11.0, 11.2], "bonds_at_the_saddle": "Ni–C 2.78 Å", "log10_prefactor": 12.6}, {"step": "Ni(CH2CHCH2)2* → Ni(CH2CHCH2)(CH2CHCH)* + H*", "values": "as above"}, {"step": "Ni(CH2CHCH2)2* + H* → Ni(CH2CHCH2)* + CH3CHCH2*", "rev-vdW-DF2": [-0.81, 1.33, -1.1, 1.3, 3.0], "r²SCAN+rVV10": [-0.86, 1.35, -1.3, 1.1, 2.9], "optB88-vdW": [-0.74, 1.42, -2.1, 0.5, 2.4], "RPBE": [-1.0, 1.34, -1.3, 1.2, 2.9], "bonds_at_the_saddle": "Ni–C 2.51 Å, C–H 1.50 Å", "log10_prefactor": 13.0}, {"step": "Ni(CH2CHCH2)2* → Ni(CH2CHCH2)2(g)", "rev-vdW-DF2": [3.34, 3.34, -18.1, -12.0, -7.8], "r²SCAN+rVV10": [3.45, 3.45, -19.3, -13.0, -8.7], "optB88-vdW": [3.48, 3.48, -19.7, -13.3, -8.9], "RPBE": [2.15, 2.15, -5.4, -1.6, 1.1], "log10_prefactor": 17.3}], "CH2CHCH2*": [{"step": "CH2CHCH2* → CH2CHCH* + H*", "rev-vdW-DF2": [0.15, 1.32, 1.0, 3.2, 4.8], "r²SCAN+rVV10": [0.07, 1.4, 0.2, 2.6, 4.2], "optB88-vdW": [0.13, 1.33, 1.0, 3.2, 4.8], "RPBE": [0.14, 1.32, 1.0, 3.2, 4.8], "bonds_at_the_saddle": "C–H 1.60 Å", "log10_prefactor": 14.8}], "C2H5*": [{"step": "C2H5* → C2H4* + H*", "values": "as above"}, {"step": "C2H5* → CH3CH* + H*", "rev-vdW-DF2": [0.01, 1.47, -1.6, 0.9, 2.6], "r²SCAN+rVV10": [0.05, 1.57, -2.6, 0.0, 1.9], "optB88-vdW": [-0.04, 1.52, -2.1, 0.5, 2.3], "RPBE": [0.02, 1.52, -2.1, 0.5, 2.3], "bonds_at_the_saddle": "C–H 1.72 Å", "log10_prefactor": 13.8}, {"step": "C2H5* → CH2* + CH3*", "rev-vdW-DF2": [-0.41, 1.93, -6.6, -3.1, -0.6], "r²SCAN+rVV10": [-0.44, 2.04, -7.7, -4.0, -1.4], "optB88-vdW": [-0.47, 1.93, -6.5, -3.1, -0.6], "RPBE": [-0.45, 1.94, -6.7, -3.2, -0.7], "bonds_at_the_saddle": "C–C 2.23 Å", "log10_prefactor": 13.9}]}, "the_precursor_alone": {"about": "One dose and purge of the precursor on the clean face at 400 °C, in rev-vdW-DF2's simulation.", "gases_given_off_less_taken_up_per_nm2": {"H2(g)": 5.6, "Ni(CH2CHCH2)2(g)": -3.0, "C2H2(g)": 0.81, "CH3CHCH2(g)": 0.37}, "left_on_each_nm2": {"CHCHCH*": 4.2, "C*": 0.72, "CH2CCH*": 0.41, "Ni*": 0.34, "Al(CH2CHCH2)*": 0.32, "CH*": 0.084}, "one_of_its_routes": "Ni2Al3(s) + Ni(CH2CHCH2)2(g) → 3 NiAl(s) + 2 CHCHCH* + 2 H2(g)", "steps": [{"step": "Ni(CH2CHCH2)2(g) → Ni(CH2CHCH2)2*", "values": "as above"}, {"step": "Ni(CH2CHCH2)2* → Ni(CH2CHCH2)* + CH2CHCH2*", "values": "as above"}, {"step": "Ni(CH2CHCH2)* → Ni(CH2CHCH)* + H*", "rev-vdW-DF2": [0.05, 1.01, 3.4, 5.0, 6.1], "r²SCAN+rVV10": [0.13, 1.09, 2.7, 4.3, 5.6], "optB88-vdW": [-0.06, 1.03, 3.3, 4.9, 6.0], "RPBE": [0.15, 1.17, 1.7, 3.6, 4.9], "bonds_at_the_saddle": "C–H 1.66 Å", "log10_prefactor": 13.9}, {"step": "Ni(CH2CHCH)* → Ni* + CH2CHCH*", "rev-vdW-DF2": [0.16, 0.52, 7.4, 8.4, 9.0], "r²SCAN+rVV10": [0.29, 0.6, 6.5, 7.6, 8.4], "optB88-vdW": [0.13, 0.51, 7.5, 8.4, 9.1], "RPBE": [0.14, 0.53, 7.2, 8.2, 8.9], "bonds_at_the_saddle": "Ni–C 2.54 Å", "log10_prefactor": 12.9}, {"step": "CH2CHCH2* → CH2CHCH* + H*", "values": "as above"}, {"step": "CH2CHCH* → CHCHCH* + H*", "times": "2", "rev-vdW-DF2": [-0.25, 1.1, 3.0, 4.8, 6.1], "r²SCAN+rVV10": [-0.31, 1.26, 1.3, 3.4, 4.9], "optB88-vdW": [-0.31, 1.07, 3.4, 5.1, 6.3], "RPBE": [-0.08, 1.21, 1.9, 3.9, 5.3], "bonds_at_the_saddle": "C–H 1.71 Å", "log10_prefactor": 14.5}, {"step": "2 H* → H2*", "times": "2", "rev-vdW-DF2": [0.8, 1.05, 2.4, 4.2, 5.6], "r²SCAN+rVV10": [0.92, 1.19, 0.9, 3.0, 4.5], "optB88-vdW": [0.87, 1.13, 1.5, 3.5, 5.0], "RPBE": [0.73, 1.05, 2.3, 4.2, 5.6], "bonds_at_the_saddle": "H–H 0.92 Å", "log10_prefactor": 13.4}, {"step": "H2* → H2(g)", "times": "2", "rev-vdW-DF2": [0.05, 0.05, 11.5, 11.4, 11.3], "r²SCAN+rVV10": [0.05, 0.05, 11.5, 11.4, 11.3], "optB88-vdW": [0.06, 0.06, 11.3, 11.3, 11.2], "RPBE": [-0.01, 0.0, 12.1, 11.9, 11.8], "log10_prefactor": 11.8}, {"step": "Ni* → Ni(s)", "values": "as above"}, {"step": "Ni2Al3(s) → 2 NiAl(s) + Al*", "reaction_energy_eV": {"rev-vdW-DF2": 0.41, "r²SCAN+rVV10": 0.47, "optB88-vdW": 0.44, "RPBE": 0.33}}, {"step": "1/3 Ni(s) + Al* → 1/3 NiAl3(s)", "times": "3", "values": "as above"}, {"step": "1/2 NiAl3(s) → 1/2 NiAl(s) + Al*", "times": "2", "reaction_energy_eV": {"rev-vdW-DF2": 0.09, "r²SCAN+rVV10": 0.14, "optB88-vdW": 0.04, "RPBE": 0.05}}]}, "by_thermodynamics": {"about": "Each reactant's most favourable overall reaction by itself or with the film, whatever its rate, among the calculated solids and this network's gases, by rev-vdW-DF2's free energy at 300 °C.", "Ni(CH2CHCH2)2": {"reaction": "Ni2Al3(s) + Ni(CH2CHCH2)2(g) → 3 NiAl(s) + 7/2 C(s) + 5/2 CH4(g)", "electronic energy, and free energy at 200, 300 and 400 °C with each gas at 1 bar, in eV": {"rev-vdW-DF2": [-4.69, -5.51, -5.67, -5.83], "r²SCAN+rVV10": [-4.87, -5.7, -5.86, -6.01], "optB88-vdW": [-4.6, -5.43, -5.59, -5.74], "RPBE": [-4.11, -4.94, -5.1, -5.25]}, "agreement": "The functionals agree on the sign at 300 °C, where they differ by up to 0.76 eV, or 14% of its mean size."}, "Al(C2H5)3": {"reaction": "Al(C2H5)3(g) → 1/4 Al4C3(s) + 3/2 C(s) + 15/4 CH4(g)", "electronic energy, and free energy at 200, 300 and 400 °C with each gas at 1 bar, in eV": {"rev-vdW-DF2": [-2.5, -4.0, -4.27, -4.53], "r²SCAN+rVV10": [-2.67, -4.17, -4.44, -4.7], "optB88-vdW": [-2.47, -3.97, -4.24, -4.5], "RPBE": [-2.22, -3.72, -3.99, -4.25]}, "agreement": "The functionals agree on the sign at 300 °C, where they differ by up to 0.45 eV, or 11% of its mean size."}}, "decomposition_in_the_gas": {"method": "Single points in Gaussian bases in our DFT code, on PBE0-D3(BJ) structures, for the single steps that a search with the learned potential OrbMol-v2 found likeliest. Saddles have transition-state theory's rates, and bonds that break without one a ceiling, from rejoining at every collision. The rates are for 10 Pa of the vapour in 100 Pa of N2, and are forward ones alone, so less is lost where the products rejoin. Surfaces, chains and routes of several steps aren't counted, and can be far faster. Against 5 measured rates of silanes' and aluminium alkyls' eliminations at high pressure, the rates were off by a mean factor of 18.1 in ωB97M-V, 19.8 in PBE0-D3(BJ) and 86.0 in r²SCAN-D4. As free-energy barriers, in ωB97M-V, 8 differences between them of over 0.2 eV (0.68 on average) were 29% off, and 100% had the right sign. So ωB97M-V missed our pass mark (tenfold, with differences under 50% off and 85% right in sign). No transition metal's rate was checked, nor the slowing at low pressure. These rates aren't in the simulation.", "Ni(CH2CHCH2)2": {"fastest_at_400_°C": "Ni(CH2CHCH2)2 → Ni + CH2CHCH2CH2CHCH2", "doubts": ["Some of these results are doubtful; see the notes after them."], "log10 of a ceiling on the calculated channels' forward rate per second at 200, 300 and 400 °C": {"ωB97M-V": [-9.1, -4.5, -1.2], "PBE0-D3(BJ)": [-11.0, -6.0, -2.5], "r²SCAN-D4": [-18.6, -11.8, -7.0], "ωB97M(2)": [-25.7, -17.7, -12.1], "CCSD(T)": [-18.4, -12.1, -7.7]}, "notes_on_the_results": {"doubts": ["The fastest channel, Ni(CH2CHCH2)2 → Ni + CH2CHCH2CH2CHCH2, needs a change of spin, so its real rate may be lower by many powers of ten.", "ωB97M-V's energy of Ni(CH2CHCH2)2 → Ni + CH2CHCH2CH2CHCH2 is 84 kJ/mol below CCSD(T)'s 334 (both electronic), so the main value is unsure.", "The energy of Ni(CH2CHCH2)2 → Ni + CH2CHCH2CH2CHCH2 by ωB97M(2) lies 66 kJ/mol outside the other functionals' 250 to 357 (all electronic). Either side may be wrong."]}}, "Al(C2H5)3": {"fastest_at_400_°C": "Al(C2H5)3 → AlH(C2H5)2 + C2H4", "log10 of the calculated channels' forward rate per second at 200, 300 and 400 °C": {"ωB97M-V": [-1.5, 1.0, 2.8], "PBE0-D3(BJ)": [-0.8, 1.6, 3.3], "r²SCAN-D4": [0.5, 2.6, 4.2], "ωB97M(2)": [-2.0, 0.6, 2.4], "CCSD(T)": [-1.8, 0.8, 2.6]}}}}, "simulated_growth": {"about": "Simulated every 25 °C. Growth is the metal's atoms a nm² in the last cycle, and counts from 0.15. It's unlimited, as in chemical vapour deposition, if it's over 30 or if a dose of the precursor by itself still deposits over a quarter as much after 200 to 1,900 s of it, on the shared steps, which lack any traps or routes that this cycle's add. That deposit may then still be changing, by tenfold or more. What one reactant deposits otherwise is named at about that share, and etching is a net loss of the metal. Such rates assume an endless supply of gas. Self-limited growth needn't be saturated, since the cycle may clear the residues that stop a reactant by itself. A window is where growth is self-limited, the metal's share of the deposit is within 9 at.% of the film's, the precursor doesn't go on depositing with its residues, and no foreign solid is named. One is named only if it's favoured at the end of every dose (in unlimited growth, of the precursor's), among the elements and the incomplete set of compounds, nearly all binary, that were calculated. The face also has to hold over one atom a nm² of each of its foreign elements, even if only in whole ligands, so a solid may be favoured within a window too. Of several, the one that gains most for each of its atoms is named, though another may be more stable. All four functionals put every checked deposition from a halide, a carbonyl or RuO4 too far uphill, by about half of its enthalpy's mean size, so a lack of growth, or etching, may be false even where they agree.", "doubt": "Any metal from the precursor by itself grows at this compound face's rates, though it would soon cover the face, so such growth may be false. As the precursor lands, a ligand already lets go of much of its hold on the metal, so its binding includes that, and its first barriers aren't those of the whole molecule. Whether a search finds such a form is partly chance, and can make similar precursors' binding differ by over 2 eV. The precursor's carbon has no sink in the model's main runs, so any that stays shuts the face, and limits the growth by assumption. A lack of deposition by the precursor alone, or a window's upper end, is therefore no sign that it's stable. In the other limit, if its carbon can also become graphite with no barrier, which may be too easy, the precursor alone first goes on depositing at 375 °C in rev-vdW-DF2. Only bare C atoms and chains become graphite, so any other fragments can jam the face, and delay that by over 100 K. Near or below the simulated amounts of C*, DFT's layers rebuild the face or react, so their saturation is unsure, and a real face may go on reacting.", "rev-vdW-DF2": {"outcomes": {"50 °C": "no growth of Ni2Al3", "75 to 100 °C": "no growth of Ni2Al3, with solid C favoured", "125 °C": "growth, off the film's composition, with solid C favoured; the co-reactant by itself, from the clean face, goes on depositing its own metal", "150 to 375 °C": "no growth of Ni2Al3, with solid C favoured; the co-reactant by itself, from the clean face, goes on depositing its own metal", "400 to 425 °C": "growth, with solid C favoured; the co-reactant by itself, from the clean face, goes on depositing its own metal", "450 °C": "growth, off the film's composition, with solid C favoured; the co-reactant by itself, from the clean face, goes on depositing its own metal", "475 °C": "growth, off the film's composition, with solid C favoured; a dose converts or removes nearly all of the main solid within reach, so the amounts may depend on that assumed depth; the co-reactant by itself, from the clean face, goes on depositing its own metal", "500 to 550 °C": "the cycles deposit an excess of the co-reactant's metal, off the film's composition, with solid C favoured; a dose converts or removes nearly all of the main solid within reach, so the amounts may depend on that assumed depth; the co-reactant by itself, from the clean face, goes on depositing its own metal", "575 to 625 °C": "unlimited growth, off the film's composition, with solid C favoured; a dose converts or removes nearly all of the main solid within reach, so the amounts may depend on that assumed depth; the co-reactant by itself, from the clean face, goes on depositing its own metal; the precursor by itself deposits more if its residues can form Ni3C (which is unstable to its elements at 300 °C, and so stands for an impure film)", "650 °C": "unlimited growth, off the film's composition, with solid C favoured; the co-reactant by itself, from the clean face, goes on depositing its own metal; the precursor by itself deposits more if its residues can form Ni3C (which is unstable to its elements at 300 °C, and so stands for an impure film)"}, "°C": [100, 150, 200, 250, 300, 350, 400], "Ni in a cycle": [0.11, 0, 0, 0, 0, 0.054, 0.17], "Al in a cycle": [0.068, 0, 0, 0, 0, 0.061, 0.25], "Ni from the precursor alone, with no sink for its carbon": [0, 0, 0, 0, 0, 0.0071, 0], "Ni from the precursor alone, if its residues can form solids, and its carbon graphite, with no barrier": [0, 0, 0, 0, 0, 0.019, 1.1], "atoms from Al(C2H5)3 alone, in one dose after a long exposure of the clean face": [0.1, 4.1, 3.4, 52, 41, 25, 110], "still_changing_in_the_last_cycle": "350 to 375 °C", "earlier_cycles_that_did_grow_where_the_last_doesn't,_if_ten_or_more": {"150 °C": 11, "350 °C": 30, "375 °C": 40}, "C left in broken ligands by its first dose": [6.4, 7.3, 15, 15, 15, 15, 15], "at_100_°C_where_the_cycles_give_no_growth": {"left_on_each_nm2": {"Ni*": 9.8, "Al(CH2CHCH2)(C2H5)2*": 1.8, "Ni(CH2CHCH2)(CH2CHCH)*": 1.4, "C2H5*": 1.1}, "most_limiting_step": "C2H5* → C2H4* + H*, in the dose and purge of Ni(CH2CHCH2)2. Its barrier on the bare face is 1.25 eV. Made ten times faster both ways, it raises the growth a few cycles later from 0.11 to 0.71, the most of 14 tried that pile up no residue. Over the last 20 of 200 more cycles the mean growth is 0.7 with that haste, and 0.067 without."}}, "r²SCAN+rVV10": {"outcomes": {"50 to 75 °C": "no growth of Ni2Al3", "100 to 125 °C": "no growth of Ni2Al3, with solid C favoured", "150 °C": "growth, off the film's composition, with solid C favoured; the co-reactant by itself, from the clean face, goes on depositing its own metal", "175 °C": "no growth of Ni2Al3, with solid C favoured; the co-reactant by itself, from the clean face, goes on depositing its own metal", "200 °C": "no growth of Ni2Al3, with solid C favoured", "225 to 475 °C": "no growth of Ni2Al3, with solid C favoured; the co-reactant by itself, from the clean face, goes on depositing its own metal", "500 °C": "growth, with solid C favoured; the co-reactant by itself, from the clean face, goes on depositing its own metal", "525 to 575 °C": "growth, off the film's composition, with solid C favoured; the co-reactant by itself, from the clean face, goes on depositing its own metal", "600 °C": "the cycles deposit an excess of the co-reactant's metal, off the film's composition, with solid C favoured; a dose converts or removes nearly all of the main solid within reach, so the amounts may depend on that assumed depth; the co-reactant by itself, from the clean face, goes on depositing its own metal", "625 °C": "the cycles deposit an excess of the co-reactant's metal, off the film's composition, with solid C favoured; a dose converts or removes nearly all of the main solid within reach, so the amounts may depend on that assumed depth; the co-reactant by itself, from the clean face, goes on depositing its own metal; the precursor by itself deposits more if its residues can form Ni3C (which is unstable to its elements at 300 °C, and so stands for an impure film)", "650 °C": "unlimited growth, off the film's composition, with solid C favoured; a dose converts or removes nearly all of the main solid within reach, so the amounts may depend on that assumed depth; the co-reactant by itself, from the clean face, goes on depositing its own metal; the precursor by itself deposits more if its residues can form Ni3C (which is unstable to its elements at 300 °C, and so stands for an impure film)"}, "°C": [100, 150, 200, 250, 300, 350, 400], "Ni in a cycle": [0, 0.21, 0, 0, 0, 0, 0.0099], "Al in a cycle": [0, 0.069, 0, 0, 0, 0, 0.011], "Ni from the precursor alone, with no sink for its carbon": [0, 0.012, 0, 0, 0, 0, 0], "Ni from the precursor alone, if its residues can form solids, and its carbon graphite, with no barrier": [0, 0.012, 0, 0, 0, 0, 0.042], "atoms from Al(C2H5)3 alone, in one dose after a long exposure of the clean face": [0, 0.26, 0.098, 1.5, 1.1, 3.2, 9.6], "still_changing_in_the_last_cycle": "150 and 400 to 450 °C", "earlier_cycles_that_did_grow_where_the_last_doesn't,_if_ten_or_more": {"175 °C": 19}, "C left in broken ligands by its first dose": [2.9, 6.5, 12, 15, 15, 14, 14], "at_125_°C_where_the_cycles_give_no_growth": {"left_on_each_nm2": {"Ni(CH2CHCH2)(CH2CHCH)*": 1.9, "Al(CH2CHCH2)(C2H5)2*": 1.8, "CH2CCH*": 0.44, "H*": 0.12}, "most_limiting_step": "Ni(CH2CHCH2)* → Ni* + CH2CHCH2*, in the dose and purge of Al(C2H5)3. Its barrier on the bare face is 1.11 eV. Made ten times faster both ways, it raises the growth a few cycles later from 0.017 to 0.1, the most of 12 tried that pile up no residue. Over the last 20 of 200 more cycles the mean growth is 0.067 with that haste, and 0.022 without. It makes a bare adatom, which real growth may not need."}}, "optB88-vdW": {"outcomes": {"50 to 75 °C": "no growth of Ni2Al3", "100 °C": "self-limited growth, off the film's composition, with solid C favoured", "125 °C": "growth, off the film's composition, with solid C favoured; the co-reactant by itself, from the clean face, goes on depositing its own metal", "150 to 350 °C": "no growth of Ni2Al3, with solid C favoured; the co-reactant by itself, from the clean face, goes on depositing its own metal", "375 °C": "growth, off the film's composition, with solid C favoured; the co-reactant by itself, from the clean face, goes on depositing its own metal", "400 °C": "growth, with solid C favoured; the co-reactant by itself, from the clean face, goes on depositing its own metal", "425 °C": "growth, with solid C favoured; a dose converts or removes nearly all of the main solid within reach, so the amounts may depend on that assumed depth; the co-reactant by itself, from the clean face, goes on depositing its own metal", "450 °C": "growth, off the film's composition, with solid C favoured; the co-reactant by itself, from the clean face, goes on depositing its own metal", "475 °C": "growth, off the film's composition, with solid C favoured; a dose converts or removes nearly all of the main solid within reach, so the amounts may depend on that assumed depth; the co-reactant by itself, from the clean face, goes on depositing its own metal", "500 °C": "the cycles deposit an excess of the co-reactant's metal, off the film's composition, with solid C favoured; the co-reactant by itself, from the clean face, goes on depositing its own metal", "525 to 575 °C": "the cycles deposit an excess of the co-reactant's metal, off the film's composition, with solid C favoured; a dose converts or removes nearly all of the main solid within reach, so the amounts may depend on that assumed depth; the co-reactant by itself, from the clean face, goes on depositing its own metal", "600 to 650 °C": "unlimited growth, off the film's composition, with solid C favoured; a dose converts or removes nearly all of the main solid within reach, so the amounts may depend on that assumed depth; the co-reactant by itself, from the clean face, goes on depositing its own metal; the precursor by itself deposits more if its residues can form Ni3C (which is unstable to its elements at 300 °C, and so stands for an impure film)"}, "°C": [100, 150, 200, 250, 300, 350, 400], "Ni in a cycle": [0.19, 0, 0, 0, 0, 0.14, 0.49], "Al in a cycle": [0.11, 0, 0, 0, 0, 0.14, 0.53], "Ni from the precursor alone, with no sink for its carbon": [0.024, 0, 0, 0, 0, 0, 0.015], "Ni from the precursor alone, if its residues can form solids, and its carbon graphite, with no barrier": [0.024, 0, 0, 0, 0, 0.015, 1.1], "atoms from Al(C2H5)3 alone, in one dose after a long exposure of the clean face": [0.082, 3.7, 6.3, 89, 41, 54, 230], "still_changing_in_the_last_cycle": "100 and 350 to 375 °C", "earlier_cycles_that_did_grow_where_the_last_doesn't,_if_ten_or_more": {"350 °C": 91}, "C left in broken ligands by its first dose": [6.4, 7.6, 15, 15, 15, 15, 15], "at_75_°C_where_the_cycles_give_no_growth": {"left_on_each_nm2": {"Ni*": 9.7, "C2H5*": 4.2, "Al(CH2CHCH2)(C2H5)2*": 1.8, "H*": 1.1}, "most_limiting_step": "C2H5* → C2H4* + H*, in the dose and purge of Ni(CH2CHCH2)2. Its barrier on the bare face is 1.23 eV. Made ten times faster both ways, it raises the growth a few cycles later from 0.018 to 0.084, the most of 18 tried that pile up no residue. Over the last 20 of 200 more cycles the mean growth is 0.055 with that haste, and 0.025 without."}}, "RPBE": {"outcomes": {"50 to 100 °C": "no growth of Ni2Al3", "125 to 425 °C": "no growth of Ni2Al3, with solid C favoured; the co-reactant by itself, from the clean face, goes on depositing its own metal", "450 to 525 °C": "unlimited growth, with solid C favoured; the co-reactant by itself, from the clean face, goes on depositing its own metal", "550 to 575 °C": "unlimited growth, off the film's composition, with solid C favoured; a dose converts or removes nearly all of the main solid within reach, so the amounts may depend on that assumed depth; the co-reactant by itself, from the clean face, goes on depositing its own metal", "600 °C": "unlimited growth, off the film's composition, with solid C favoured; a dose converts or removes nearly all of the main solid within reach, so the amounts may depend on that assumed depth; the co-reactant by itself, from the clean face, goes on depositing its own metal; the precursor by itself deposits more if its residues can form Ni3C (which is unstable to its elements at 300 °C, and so stands for an impure film)", "625 °C": "unlimited growth, off the film's composition, with solid C favoured; the co-reactant by itself, from the clean face, goes on depositing its own metal; the precursor by itself deposits more if its residues can form Ni3C (which is unstable to its elements at 300 °C, and so stands for an impure film)", "650 °C": "unlimited growth, off the film's composition, with solid C favoured; the co-reactant by itself, from the clean face, goes on depositing its own metal"}, "°C": [100, 150, 200, 250, 300, 350, 400], "Ni in a cycle": [0, 0.0059, 0, 0, 0, 0, 0.029], "Al in a cycle": [-0.011, 0, 0, 0, 0, 0, 0.03], "Ni from the precursor alone, with no sink for its carbon": [0, 0.026, 0, 0, 0, 0, 0], "Ni from the precursor alone, if its residues can form solids, and its carbon graphite, with no barrier": [0, 0.026, 0, 0, 0, 0, 0.25], "atoms from Al(C2H5)3 alone, in one dose after a long exposure of the clean face": [0, 1.1, 2.8, 27, 1.6, 0.35, 0.98], "still_changing_in_the_last_cycle": "125 to 150 °C", "C left in broken ligands by its first dose": [3.7, 6.7, 7.8, 9.9, 10, 9.5, 5.8], "at_400_°C_where_the_cycles_give_no_growth": {"left_on_each_nm2": {"CH*": 3.0, "C*": 2.8, "Al*": 0.066}, "most_limiting_step": "CH* + C* → CHC*, in the dose and purge of Al(C2H5)3. Its barrier on the bare face is 2.84 eV. Made ten times faster both ways, it raises the growth a few cycles later from 0.029 to 0.063, the most of 18 tried that pile up no residue. Over the last 20 of 200 more cycles the mean growth is 0.068 with that haste, and 0.029 without."}}, "rev-vdW-DF2, if every adsorbate crowds every other": {"50 to 75 °C": "no growth of Ni2Al3", "100 to 175 °C": "no growth of Ni2Al3, with solid C favoured", "200 to 350 °C": "no growth of Ni2Al3, with solid C favoured; the co-reactant by itself, from the clean face, goes on depositing its own metal", "375 to 625 °C": "unlimited growth, off the film's composition, with solid C favoured; the co-reactant by itself, from the clean face, goes on depositing its own metal", "650 °C": "unlimited growth, off the film's composition, with solid C favoured; the co-reactant by itself, from the clean face, goes on depositing its own metal; the precursor by itself deposits more if its residues can form Ni3C (which is unstable to its elements at 300 °C, and so stands for an impure film)"}}, "one_simulated_cycle": {"about": "Cycle 100 of rev-vdW-DF2's simulation at 125 °C, on each nm². Only the largest amounts are given.", "doses": [{"dose": "Ni(CH2CHCH2)2", "gases_given_off_less_taken_up": {"C2H6(g)": 0.63, "Ni(CH2CHCH2)2(g)": -0.57, "H2(g)": 0.19, "C2H4(g)": 0.11, "Al(C2H5)3(g)": 0.044}, "left_after_its_purge": {"Ni*": 4.2, "Ni(CH2CHCH2)(CH2CHCH)*": 1.4, "CHCHCH*": 1.4, "Al(CH2CHCH2)(C2H5)2*": 1.2, "H*": 0.27, "Ni(CH2CHCH2)*": 0.13}, "change_in_solids": {"NiAl(s)": -0.051, "Ni3Al(s)": 0.024}}, {"dose": "Al(C2H5)3", "gases_given_off_less_taken_up": {"Al(C2H5)3(g)": -1.5, "C2H4(g)": 1.4, "Al(CH2CHCH2)(C2H5)2(g)": 1.1, "H2(g)": 0.24, "C2H6(g)": 0.036}, "left_after_its_purge": {"Ni*": 4.2, "CHCHCH*": 1.4, "Al(CH2CHCH2)(C2H5)2*": 1.2, "C2H5*": 0.88, "Ni(CH2CHCH2)(CH2CHCH)*": 0.82, "H*": 0.55}, "change_in_solids": {"Ni5Al3(s)": 0.12, "NiAl(s)": 0.057, "Ni3Al(s)": -0.024}}]}, "simulated_window_up_to_400_°C": {"rev-vdW-DF2": "none", "r²SCAN+rVV10": "none", "optB88-vdW": "none", "RPBE": "none", "agreement": "No functional has one.", "rev-vdW-DF2, if every adsorbate crowds every other": "none", "self-limited growth, without the window's other conditions": {"rev-vdW-DF2": "none", "r²SCAN+rVV10": "none", "optB88-vdW": "100 °C", "RPBE": "none"}}}